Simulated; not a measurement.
{"formula": "Mg5Rh2", "space_group": "P6_3/mmc", "property": "relaxed structure and formation energy", "method": {"name": "r²SCAN", "program": "dft", "known_error": "On alloys and other crystals with few anions or none in our tests, it missed measured formation enthalpies by 0.05 eV per atom and volumes by 1.5% on average. Its competing phases and elements may have used one too. Put on one zero, their energies agreed within 0.13 meV per atom in nine of ten, but about one magnetic run in fifty ended in another state."}, "notes": ["A learned potential took the relaxation's first steps, and DFT finished it. No distortion of lower symmetry was looked for, except any that an order of spins or orbitals brings, so the crystal may be unstable against one.", "The hull is built from a list of measured and predicted phases of these elements, in the same method. Most of those were relaxed by a learned potential and then loosely by DFT, which in a few left the potential's cell as it was.", "In our tests the cohesive energies of 22 transition metals missed by 0.4 eV per atom on average, and a compound carries its elements' errors in proportion.", "The states at the Fermi level are averaged over about 0.1 eV.", "A label such as Mg1 counts that element's sites, in the structure's order.", "The formation energy is relative to hcp Mg and fcc Rh.", "Our list of phases has no other structure of this formula, so none was compared."], "structure": {"cell": {"a": 8.567, "c": 7.968}, "sites": [["Mg", "2a", 0, 0, 0], ["Mg", "6h", 0.5405, 0.081, 0.25], ["Mg", "12k", 0.1911, 0.3822, 0.0643], ["Rh", "2c", "1/3", "2/3", 0.25], ["Rh", "6h", 0.8782, 0.7564, 0.25]], "relaxed_in": "r²SCAN", "before_relaxation": {"source": "a measured one from the Crystallography Open Database", "space_group": "P6_3/mmc", "cell": {"a": 8.536, "c": 8.025}, "sites": [["Mg", "2a", 0, 0, 0], ["Mg", "6h", 0.533, 0.066, 0.25], ["Mg", "12k", 0.196, 0.392, 0.061], ["Rh", "2c", "1/3", "2/3", 0.25], ["Rh", "6h", 0.88, 0.76, 0.25]]}}, "values": {"formation_energy_eV_per_atom": -0.37, "energy_above_hull_meV_per_atom": 8, "cohesive_energy_eV_per_atom": 3.15, "band_gap_eV": 0.0, "states_at_fermi_level_per_eV_per_atom": 0.34, "unenhanced_sommerfeld_coefficient_mJ_per_K2_per_mol_of_atoms": 0.81, "density_g_per_cm3": 4.29, "volume_Å3_per_atom": 18.09, "magnetic_order": "none", "dimensions_of_bonding": 3, "is_polar": false, "nearest_neighbours_Å": {"Mg–Rh": 2.58}, "neighbours": {"Mg1": "6 Rh at 2.69 Å and 6 Mg at 2.88 Å [icosahedron]", "Mg2": "3 Rh (2 at 2.74 and 1 at 3.07 Å, the nearest two 167° apart) and 10 Mg (4 at 3.10, 4 at 3.21 and 2 at 3.24 Å)", "Mg3": "4 Rh (1 at 2.58, 1 at 2.71 and 2 at 2.89 Å) and 8 Mg at 2.88 to 3.21 Å", "Rh1": "9 Mg (6 at 2.58 and 3 at 3.07 Å)", "Rh2": "10 Mg at 2.69 to 2.89 Å and 2 Rh at 3.13 Å [icosahedron]"}, "lowest_mixture_of_other_formulas": [{"formula": "Mg2Rh", "space_group": "I4/mmm", "share_of_atoms": 0.735, "formation_energy_eV_per_atom": -0.429, "structure_is_from": "the Materials Project"}, {"formula": "Mg11Rh2", "space_group": "I-43m", "share_of_atoms": 0.265, "formation_energy_eV_per_atom": -0.239, "structure_is_by_analogy": true}], "energy_above_that_mixture_meV_per_atom": 8}, "measured": ["Measured at an unlisted temperature: a = 8.536 Å and c = 8.025 Å (Atti della Accademia Nazionale dei Lincei, Classe di Scienze Fisiche, Matematiche e Naturali, Rendiconti, Serie 8 29, 70, 1960; COD 1523603). The relaxed volume is the same. In the measured cell, the relaxed fractional coordinates put every atom within 0.12 Å of its measured place.", "Measured: volume 18.09 Å³/atom (diffraction)."], "notes_on_the_results": {"notes": ["The relaxed crystal is itself among the listed phases, one from the Materials Project, and the Materials Project or the COD lists a sample in its space group.", "No lower state came from starting with parallel or opposed spins."]}, "run_times": {"relaxation_and_ground_state": ["The learned potential PET-MAD, first guess at the structure, which DFT may not use (28 atoms): 14 s on 4 vCPUs (AMD EPYC).", "r²SCAN single point, 2 runs (28 atoms): 20 s (80 k-points, light settings) and 44 s (3×3×3 k-mesh, spin-polarised) on 4 vCPUs (AMD EPYC).", "r²SCAN single point, 8 runs: from 12 s (28 atoms, 80 k-points, spin-polarised, light settings) to 63 s (56 atoms, 40 k-points, spin-polarised, light settings) on 16 vCPUs (AMD EPYC), summing to 4.1 min.", "r²SCAN relaxation (28 atoms, 5×5×5 k-mesh, 4 steps): 17 s on 16 vCPUs (AMD EPYC).", "r²SCAN single point with band energies (28 atoms, 5×5×5 k-mesh, bands at 68 k-points): 22 s on 16 vCPUs (AMD EPYC).", "Together these used 81 vCPU-minutes."]}}